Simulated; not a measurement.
{"formula": "CsRb2OsCl8", "space_group": "P2/m", "property": "magnetic ground state among collinear orders", "method": {"name": "r²SCAN+rVV10", "program": "dft", "known_error": "On oxides and halides that come out as metals without a U in our tests, it told rightly whether a magnet has a net moment or is an antiferromagnet in 25 of 44, and gave moments to 32 of 38 that have no magnetic order. Its competing phases and elements may have used any of our builds. Put on one zero, their energies agreed within 0.13 meV per atom in nine of ten, but about one magnetic run in fifty ended in another state."}, "notes": ["The moments are spins alone, and a site's is that within a sphere whose radius is about 0.4 of its atom's shortest bond. That holds only a third to three quarters of a 4d or 5d ion's spin.", "A label such as Cl2 counts that element's sites, in the structure's order.", "The values with spin–orbit coupling rest on a further run, with no atom moved and the spins started along c. All the others leave it out.", "Without a U, r²SCAN+rVV10 can turn an insulating oxide or halide with moments into a metal.", "The magnetic orders were compared without spin–orbit coupling, which is strong on Os, and can change which is lowest.", "r²SCAN+rVV10 can give a metal moments that are too large, or that the real one lacks, and can choose the wrong order."], "caution": "Some of these results are doubtful; see the notes after them.", "structure": {"cell": {"a": 5.811, "b": 9.918, "c": 7.185, "beta": 109.48}, "sites": [["Cs", "1a", 0, 0, 0], ["Rb", "2l", 0.5, 0.2389, 0.5], ["Os", "1b", 0, 0.5, 0], ["Cl", "2m", 0.3667, 0, 0.7203], ["Cl", "2n", 0.4036, 0.5, 0.1973], ["Cl", "4o", 0.0787, 0.3336, 0.8027]], "relaxed_in": "r²SCAN+rVV10", "starting_structure": "a calculated one from the Alexandria database"}, "values": {"magnetic_order": "antiferromagnetic", "kind_of_order_is_decided_in_this_method": true, "net_moment_μB_per_formula_unit": 0.0, "site_moments_μB": {"Os": [1.6, -1.6], "Cl2": [0.09, -0.09], "Cl3": [0.09, -0.09]}, "with_spin_orbit": {"sizes_of_spin_moments_μB": {"Os": 1.52}}, "without_it_on_the_same_k_points": {"sizes_of_spin_moments_μB": {"Os": 1.6}}, "list_of_orders": [{"order": "the ground state's order (spins opposed in all of the Os–Os pairs at 5.81 Å, none at 7.18 Å and none at 9.92 Å)", "energy_meV_per_magnetic_atom": -10.8}, {"order": "spins opposed in all of the Os–Os pairs at 5.81 Å, all at 7.18 Å and all at 9.92 Å", "energy_meV_per_magnetic_atom": -10.8}, {"order": "spins opposed in all of the Os–Os pairs at 5.81 Å, all at 7.18 Å and none at 9.92 Å", "energy_meV_per_magnetic_atom": -10.7}, {"order": "spins opposed in all of the Os–Os pairs at 5.81 Å, none at 7.18 Å and all at 9.92 Å", "energy_meV_per_magnetic_atom": -10.7}, {"order": "parallel spins", "energy_meV_per_magnetic_atom": 0}]}, "ground_state": {"method": "r²SCAN+rVV10", "program": "dft", "energy_above_hull_meV_per_atom": 100}, "notes_on_the_results": {"notes": ["By their coarse meshes of k-points, the list's energies can be several meV off.", "Spins are opposed in all of the Os–Os pairs at 5.81 Å and in none at 7.18 Å. The spins form alternating (100) layers, 5.5 Å apart.", "This is the lowest state found from nine collinear starts. The list's distances and energies, per Os, are from rougher runs with fewer k-points, on the structure relaxed from parallel spins. With the full k-points, and relaxed only where that promised a gain, this state lies 10.9 meV per Os below parallel spins. Relaxing this order promised next to no gain, so its structure is the one to which the parallel start relaxed. The list leaves out further states, from −1.6 up.", "Spin–orbit coupling takes the ground state's density of states at the Fermi level from 0.51 to 0.65 per eV per atom."]}}